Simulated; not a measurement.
{"formula": "ScTaO4", "space_group": "Pnc2", "property": "point defect", "of": {"defect": "V on Sc's site"}, "method": {"name": "HSE06 supercell at one k-point, with the atoms held where r²SCAN left them after a search in PBEsol, and corrected for its size", "program": "VASP 6.6.1, with our DFT code for the band gap and the permittivities, and pydefect 0.10.1 for the correction", "known_error": "Twelve levels of V to Ni in five semiconductors, none an oxide or halide, lay 0.2 eV too near the valence band on average and up to 0.75."}, "notes": ["Charges from +2 to −4 were calculated, in a supercell of 96 atoms whose images lie 11.1 Å apart. There, at one mean-value k-point, away from Γ, VASP relaxed 37 defect structures with PBEsol, and then, with r²SCAN, the best at each charge that the defect held. A relaxation stops, often at its first step in the second functional, once it is predicted to gain under 4 meV more in the first or 8 meV in the second, and that gain is counted. One that runs out of steps may have up to 50 meV left. The size correction (after Kumagai and Oba) uses a static permittivity of 21 to 27 by axis.", "Where V has a partly filled d or f shell, its levels are less sure, since its structures and spins come from semilocal functionals, and a hybrid too can misplace such a shell.", "Only the nearest neighbours are listed, so longer bonds may be left out.", "In such a compound of Ta, HSE06's gap may be too wide as well as too narrow, and the levels' depths err with it.", "The remaining notes are on the crystal's structure and ground state.", "In a wide-gap oxide of Ti, V, Nb, Ta, Mo or W, the gap in r²SCAN is typically 0 to 15% below the measured edge of absorption, by our tests."], "caution": "Some of these results are doubtful; see the notes after them.", "structure": {"cell": {"a": 5.141, "b": 4.781, "c": 5.686}, "sites": [["Sc", "2a", 0, 0, 0], ["Ta", "2b", 0.5, 0, 0.354], ["O", "4c", 0.1862, 0.212, 0.2857], ["O", "4c", 0.342, 0.738, 0.5638]], "relaxed_in": "r²SCAN", "starting_structure": "a calculated one from the Alexandria database"}, "values": {"host_band_gap_eV": 5.24, "stable_charges": [2, 1, 0, -1], "transition_levels": [{"charges": "+2/+1", "above_valence_band_eV": 1.64, "below_conduction_band_eV": 3.6}, {"charges": "+1/0", "above_valence_band_eV": 2.49, "below_conduction_band_eV": 2.75}, {"charges": "0/-1", "above_valence_band_eV": 4.23, "below_conduction_band_eV": 1.01}]}, "ground_state": {"method": "r²SCAN", "program": "our DFT code", "energy_above_hull_meV_per_atom": 17, "magnetic_order": "none"}, "notes_on_the_results": {"notes": ["VASP then ran HSE06 on six of the defect's structures and on the perfect cell, with the atoms held. Those are the states that were stable in r²SCAN or might become so, with any other spin that lay lowest in PBEsol but that neither of the two could hold, and the hybrid hasn't tested any other charge. The valence-band top is the perfect cell's highest level, moved by r²SCAN's step from its k-point to the true top, and the gap of 5.2 eV is HSE06's by our DFT code. These values leave out spin–orbit coupling, which narrows the ground state's gap by 0.02 eV.", "As the Fermi level rises through the gap, the defect's charge goes from +2 to +1, then 0, then −1. (+2/+1) lies 1.64 eV above the valence-band top and 3.60 eV below the conduction-band bottom. (+1/0) lies 2.49 eV above the valence-band top and 2.75 eV below the conduction-band bottom. (0/−1) lies 4.23 eV above the valence-band top and 1.01 eV below the conduction-band bottom.", "Counting from the valence-band top, the study from r²SCAN's energies, in the same gap, has (+2/+1) at 2.23 eV; (+1/0) at 2.88 eV; (0/−1) at 4.21 eV.", "At a charge of +2, it has 6 O at 1.77 to 2.05 Å, where Sc had 6 O at 2.07 to 2.14 Å. At a charge of +1, with one unpaired electron and 91% of the atoms' spin on one V, it has 6 O at 1.79 to 2.05 Å, where Sc had 6 O at 2.07 to 2.14 Å. At a charge of 0, with two unpaired electrons and 96% of the atoms' spin on one V, it has 6 O at 2.01 to 2.08 Å, where Sc had 6 O at 2.07 to 2.14 Å. At a charge of −1, with three unpaired electrons and 93% of the atoms' spin on one V, it has 6 O at 2.11 Å, where Sc had 6 O at 2.07 to 2.14 Å.", "In HSE06 some of the charge is in a band at a charge of −2 and −4, so those are left out.", "At a charge of +2, HSE06 leaves a force of 1.1 eV/Å, net of any in the perfect cell, on an atom, so that state might gain up to some tenths of an eV by relaxing.", "The remaining notes are on the crystal's structure and ground state.", "The crystal lies 17 meV per atom above another structure of this formula, one from the Materials Project in space group P2/c."]}, "run_times": {"this_property": ["Our DFT code, r²SCAN single point (12 atoms, 72 k-points): 10 s on 4 vCPUs (AMD EPYC).", "Our DFT code, HSE06 single point with band energies (12 atoms, 36 k-points, bands at 1 k-point): 24 s on 16 vCPUs (AMD EPYC).", "Our DFT code, r²SCAN single point with band energies (12 atoms, 128 k-points, bands at 4 k-points): 13 s on 4 vCPUs (AMD EPYC).", "Our DFT code, r²SCAN DFPT Γ-point phonons, permittivity and Born charges with their ground state (12 atoms, 72 k-points, further k-points of its own for the field's response): 25 s on 16 vCPUs (AMD EPYC).", "pydefect, finite-size charge corrections, 42 runs: 2 to 3 s each on 4 vCPUs, summing to 93 s.", "Its runs, timed or not, include those on the perfect crystal, and the semilocal search for the defect's structures."]}}